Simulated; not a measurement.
{"formula": "Ca2MgRh2", "space_group": "P4/mbm", "property": "relaxed structure and formation energy", "method": {"name": "r²SCAN", "program": "dft", "known_error": "On alloys and other crystals with few anions or none in our tests, it missed measured formation enthalpies by 0.05 eV per atom and volumes by 1.5% on average. Its competing phases and elements may have used any of our builds. Put on one zero, their energies agreed within 0.13 meV per atom in nine of ten, but about one magnetic run in fifty ended in another state."}, "notes": ["A learned potential took the relaxation's first steps, and DFT finished it. No distortion of lower symmetry was looked for, except any that an order of spins or orbitals brings, so the crystal may be unstable against one.", "The hull is built from a list of measured and predicted phases of these elements, in the same method. Most of those were relaxed by a learned potential and then loosely by DFT, which in a few left the potential's cell as it was.", "In our tests the cohesive energies of 22 transition metals missed by 0.4 eV per atom on average, and a compound carries its elements' errors in proportion.", "The states at the Fermi level are averaged over about 0.1 eV.", "The formation energy is relative to fcc Ca, hcp Mg and fcc Rh."], "values": {"formation_energy_eV_per_atom": -0.38, "energy_above_hull_meV_per_atom": 43, "cohesive_energy_eV_per_atom": 3.73, "band_gap_eV": 0.0, "states_at_fermi_level_per_eV_per_atom": 0.31, "unenhanced_sommerfeld_coefficient_mJ_per_K2_per_mol_of_atoms": 0.72, "density_g_per_cm3": 4.86, "volume_Å3_per_atom": 21.2, "magnetic_order": "none", "dimensions_of_bonding": 3, "is_polar": false, "nearest_neighbours_Å": {"Rh–Rh": 2.6, "Mg–Rh": 2.73, "Ca–Rh": 2.93}, "neighbours": {"Ca": "6 Rh (2 at 2.93 and 4 at 3.03 Å), 5 Ca (1 at 3.35 and 4 at 3.67 Å) and 4 Mg at 3.38 Å", "Mg": "4 Rh at 2.73 Å and 8 Ca at 3.38 Å [cuboctahedron]", "Rh": "1 Rh at 2.60 Å, 2 Mg at 2.73 Å and 6 Ca (2 at 2.93 and 4 at 3.03 Å)"}, "lowest_mixture_of_other_formulas": [{"formula": "Ca2MgRh3", "space_group": "P6_3/mmc", "share_of_atoms": 0.45, "formation_energy_eV_per_atom": -0.431, "structure_is_by_analogy": true}, {"formula": "CaMgRh", "space_group": "Pnma", "share_of_atoms": 0.375, "formation_energy_eV_per_atom": -0.398, "structure_is_from": "OQMD"}, {"formula": "Ca5Rh2", "space_group": "C2/c", "share_of_atoms": 0.175, "formation_energy_eV_per_atom": -0.333, "structure_is_from": "Alexandria"}], "energy_above_that_mixture_meV_per_atom": 21}, "structure": {"cell": {"a": 6.99, "c": 4.339}, "sites": [["Ca", "4g", 0.1696, 0.6696, 0], ["Mg", "2b", 0, 0, 0.5], ["Rh", "4h", 0.3683, 0.8683, 0.5]], "relaxed_in": "r²SCAN", "before_relaxation": {"source": "a calculated one from the Open Quantum Materials Database", "space_group": "P4/mbm", "cell": {"a": 7.024, "c": 4.353}, "sites": [["Ca", "4g", 0.169, 0.669, 0], ["Mg", "2b", 0, 0, 0.5], ["Rh", "4h", 0.3669, 0.8669, 0.5]]}}, "notes_on_the_results": {"notes": ["The crystal lies 43 meV per atom above another structure of this formula, one from OQMD in space group Immm. That structure has a formation energy of −0.423 eV per atom and 21.3 Å³ per atom, and is listed with 5 atoms in its primitive cell. On its own mesh of k-points, that structure's gap is zero in r²SCAN.", "No lower state came from starting with parallel spins."]}, "run_times": {"relaxation_and_ground_state": ["The learned potential PET-MAD, first guess at the structure, which DFT may not use (10 atoms): 10 s on 4 vCPUs (AMD EPYC).", "r²SCAN single point, 5 runs (10 atoms): from 8 s (144 k-points, light settings) to 16 s (144 k-points, spin-polarised, light settings) on 4 vCPUs (AMD EPYC), summing to 53 s.", "r²SCAN relaxation (10 atoms, 180 k-points, 5 steps): 14 s on 4 vCPUs (AMD EPYC).", "r²SCAN single point with band energies, 2 runs (10 atoms, 192 k-points): 8 s (bands at 355 k-points) and 10 s (bands at 128 k-points) on 16 vCPUs (AMD EPYC).", "r²SCAN single point with band energies, 2 runs (10 atoms, 192 k-points): 12 s (bands at 43 k-points) and 12 s (bands at 27 k-points) on 4 vCPUs (AMD EPYC).", "Together these used 12 vCPU-minutes."]}}